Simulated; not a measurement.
{"formula": "Li2(OH)I", "space_group": "Pnma", "property": "lattice thermal conductivity", "of": {"temperature_K": 300}, "method": {"name": "the phonons' Boltzmann equation with three-phonon, four-phonon and isotope scattering, and wave-like tunnelling between branches, on forces from r²SCAN", "program": "The DFT code, phono3py 4.13 and FourPhonon 1.3, with our own scripts for the force constants", "known_error": "In our tests near 300 K, some in PBEsol, crystals that were too anharmonic for this method or had imaginary modes came out at 0.3 to 4 times the measured value."}, "notes": ["The crystal is taken as perfectly ordered, and any mixing of its elements on one kind of site, as in a solid solution, would usually lower the conductivity, and greatly if their masses differ widely.", "Wavevectors q are in the reciprocal axes of the conventional cell.", "The values leave out spin–orbit coupling.", "The remaining notes are on the crystal's structure and ground state.", "The gap in r²SCAN is typically 20 to 30% too narrow, by our tests.", "With spin–orbit coupling a gap in r²SCAN is usually too narrow, so it needn't be nearer the real one than the gap without."], "caution": "Some of these results are doubtful; see the notes after them.", "structure": {"cell": {"a": 10.335, "b": 5.556, "c": 6.664}, "sites": [["Li", "8d", 0.1095, 0.0004, 0.061], ["O", "4c", 0.4804, 0.25, 0.4177], ["H", "4c", 0.4499, 0.25, 0.2804], ["I", "4c", 0.3258, 0.25, 0.9154]], "relaxed_in": "r²SCAN", "starting_structure": "a calculated one from the Materials Project"}, "values": {"conductivity_W_per_m_K": null}, "ground_state": {"method": "r²SCAN", "program": "dft", "energy_above_hull_meV_per_atom": 0, "magnetic_order": "none"}, "notes_on_the_results": {"notes": ["The conductivity isn't settled, since the calculation gives its phonons a mean width of 11.4% of their frequencies, which is too wide for the method, whose limit is 8%. That width may be the method's error, since the crystal has stiff bonds, with phonons up to 3697 cm⁻¹, and where such bonds swing, as in a molecular ion, this method can overstate four-phonon scattering. Without four-phonon scattering, whose calculated rates are unsure once they are so high, the mean width would be 3.9%. The fitted force constants give no imaginary phonon.", "The solution itself came to 1.78 W/(m K), as a mean over directions. That and the figures below may be far off, and count as no values. In our tests, crystals that were too anharmonic mostly came out at 0.4 to 0.9 times their measured conductivities, but CuI at 4 times. The force constants were fitted to the forces in 70 randomly displaced supercells, with Born charges found by perturbation theory with r²SCAN.", "By direction, the solution came to 1.05 W/(m K) along a, 2.21 along b and 2.09 along c.", "The heat capacity is 1.57 MJ/(m³ K). In displacements as large as classical thermal motion's, the cubic forces are 28% of the harmonic ones. The strongest bonds set that figure, which says little of a loosely held atom. Over all the modes, most of which carry little heat, the phonons' widths are on average 11.4% of their frequencies, and would be 3.9% without four-phonon scattering. Four-phonon collisions make 32% of the scattering of those that carry the heat.", "Half of the heat is carried by phonons below 34 cm⁻¹, and nine tenths below 331, in a spectrum that reaches 3697 and whose widest gap runs from 790 to 3686. Half is carried by free paths of over 7.9 nm, in modes that hold 2.5% of the heat capacity. Half is carried by phonons that are faster than 1.7 km/s, and half by those that live longer than 8.1 ps. These medians follow whichever modes still carry the heat, so more scattering can raise them. Those figures are of the mean over directions. In the worst one, half of the heat is carried by modes that hold 0.35% of the heat capacity, and the carriers' velocities have a median component that way of 1.2 km/s, and their lifetimes a median of 16 ps. In the best, those are 3.2%, 2.5 km/s and 0.98 ps.", "By frequency, in steps of 50 cm⁻¹ from zero, the shares of the heat are 59, 12, 9, 1, 1, 4, 8 and 4%, with 3% above 400. By branch, counted from the lowest at each wavevector, the first 6 carry 20, 16, 13, 4, 3 and 1%, and the other 54 together 42%.", "These are the 8 modes with the largest shares of the heat on this mesh of 315 wavevectors, each with its number of equivalent wavevectors, its frequency, speed and lifetime, and their joint share: branch 3 at q = (1/5, 0, 0), ×2, 18 cm⁻¹, 2.6 km/s, 46 ps, 3.1%; branch 2 at q = (1/5, 1/9, 0), ×4, 18 cm⁻¹, 1.8 km/s, 46 ps, 2.5%; branch 3 at q = (0, 1/9, 0), ×2, 24 cm⁻¹, 2.8 km/s, 30 ps, 2.4%; branch 1 at q = (1/5, 1/9, 1/7), ×8, 16 cm⁻¹, 1.3 km/s, 34 ps, 1.8%; branch 2 at q = (0, 0, 1/7), ×2, 12 cm⁻¹, 1.7 km/s, 55 ps, 1.8%; branch 3 at q = (0, 0, 1/7), ×2, 23 cm⁻¹, 3.0 km/s, 16 ps, 1.7%; branch 1 at q = (0, 1/9, 0), ×2, 10 cm⁻¹, 1.4 km/s, 76 ps, 1.6%; branch 2 at q = (1/5, 0, 1/7), ×4, 15 cm⁻¹, 1.5 km/s, 35 ps, 1.5%. The modes nearest Γ also stand for the longer waves that the mesh misses, so their shares, and those of the lowest frequencies, depend on the mesh. The four-phonon rates are sampled at random, so the lifetime and share of a mode that is scattered mostly that way can be far off.", "It would be 45% higher without four-phonon scattering, 1% higher with one isotope of each element, and 1% lower by relaxation times, which treat every collision as resisting the flow. Tunnelling between modes gives 31% of it, or 0.56 W/(m K), which is left out of the shares of the heat above. Our own correction for the longest sound waves, which phono3py's mesh samples poorly, gives 8% of the conductivity. In grains of 100 nm, whose walls scatter every phonon, it is 1.55 W/(m K), or 87% as much. That includes 0.56 W/(m K) of tunnelling, which was calculated again with the walls' scattering added to the modes' widths. Of the heat in those grains, tunnelling aside, half is carried below 51 cm⁻¹ and nine tenths below 336, and the lowest three branches carry 40%. With tunnelling, the conductivity within such a grain is 0.82 W/(m K) along a, 1.97 along b and 1.85 along c. Tunnelling isn't calculated again for the mean values without four-phonon scattering and with one isotope of each element, but is held at 0.56 W/(m K).", "By the fitted force constants, the lowest optical mode at Γ is 30 cm⁻¹, moving the atoms mostly along b, with 97% of its kinetic energy on I; and the lowest mode of the waves that double the cell, at q = (1/2, 0, 0), is 20 cm⁻¹, moving the atoms mostly along b, with 87% of its kinetic energy on I. Under 40 cm⁻¹ the fit can be off by tens of cm⁻¹, and can hide a weak instability. A mode can be low because its atoms are heavy, so these shares needn't show which atom is held most loosely.", "At 300 K its phonons are strongly damped. Heat then also shifts their frequencies, which is left out, and can change the value by a third or more. The widths and the four-phonon share may be too high, and the conductivity too low, since the crystal has stiff bonds, with phonons up to 3697 cm⁻¹, and where such bonds swing, as in a molecular ion, this method can overstate four-phonon scattering. Hydrogen's zero-point motion is large, and its effect on the force constants is left out. In our test, r²SCAN gave LiH 1.5 times its measured conductivity, and NaH 3 times a pressed pellet's.", "A separate calculation of its harmonic spectrum, by frozen waves, found no imaginary mode at its own wavevectors.", "The remaining notes are on the crystal's structure and ground state.", "The competing phase LiI in space group P6_3mc has its ions in tetrahedra, and isn't the usual form, which is rock salt."]}, "run_times": {"this_property": ["Drawing of randomly displaced supercells: 2 s on 4 vCPUs (AMD EPYC).", "r²SCAN single point, 56 runs: from 7 s (80 atoms, 2 k-points) to 21 s (100 atoms, 6 k-points) on 16 vCPUs (AMD EPYC), summing to 10 min.", "r²SCAN single point, 18 runs: from 13 s (60 atoms, 2 k-points) to 21 s (100 atoms, 1 k-point) on 4 vCPUs (AMD EPYC), summing to 5.1 min.", "r²SCAN DFPT permittivity and Born charges with their ground state (20 atoms, 24 k-points, further k-points of its own for the field's response): 18 s on 16 vCPUs (AMD EPYC).", "phono3py and FourPhonon, phonon Boltzmann transport with three-phonon scattering and randomly sampled four-phonon processes, after a fit of force constants to given forces (20 atoms, 315 three-phonon q-points): 4.8 min on 16 vCPUs (Intel Xeon).", "Together these used 4.5 vCPU-hours."]}}